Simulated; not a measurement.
{"formula": "Zr5NbC5", "space_group": "C2/m", "property": "surface energy and work function", "of": {"face": "(0 0 1)", "terminations": ["Zr, with ZrC at 1.07 Å beneath it as cut", "ZrC, with ZrC at 1.06 Å and NbC at 2.06 Å beneath it as cut"]}, "method": {"name": "r²SCAN on a slab", "program": "dft", "known_error": "In our r²SCAN tests, work functions were 0.2 eV too low on average and up to 0.7 (37 faces of 16 crystals), and five elements' mean surface energies within 21% of measurement; compounds' are untested."}, "notes": ["The surface stress is rough: in our test on one face of a metal, it went from 0.8 to 1.9 N/m with the mesh and the thickness.", "The cut breaks 37.1 Zr–Zr (3.21 to 3.43 Å), 16.5 Zr–C (2.32 to 2.35 Å) and 4.1 Zr–Nb (3.30 Å) bonds per nm², for the two new faces together.", "The slab's two sides differ, so its energy and stress are their means, and any pair of numbers is in the order of the terminations.", "The slab is bare and stoichiometric. A learned potential (PET-OMat) chose its cut and starting positions, from which r²SCAN relaxed it, with its middle held. A reconstruction may have been missed, and no other thickness was tried."], "structure": {"cell": {"a": 10.405, "b": 4.664, "c": 6.608, "beta": 108.45}, "sites": [["Zr", "2a", 0, 0, 0], ["Zr", "4i", 0.3252, 0, 0.1718], ["Zr", "4i", 0.3301, 0, 0.6549], ["Nb", "2c", 0, 0, 0.5], ["C", "2d", 0, 0.5, 0.5], ["C", "4i", 0.1635, 0, 0.8295], ["C", "4i", 0.1659, 0, 0.336]], "relaxed_in": "r²SCAN", "starting_structure": "a calculated one from the Alexandria database", "slab": {"atoms": 22, "thickness_A": 12.5, "surface_cell": {"a": 4.66, "b": 5.7, "gamma": 114.1}}}, "values": {"mean_surface_energy_J_per_m2": 2.32, "work_function_eV": [2.7, 3.0], "mean_tensile_surface_stress_averaged_over_directions_N_per_m": 1.3, "outer_atoms_move_out_from_slab_middle_A": [{"Zr": -0.17}, {"Zr": -0.1, "C": -0.13}]}, "ground_state": {"method": "r²SCAN", "program": "dft", "energy_above_hull_meV_per_atom": 66, "magnetic_order": "none"}, "notes_on_the_results": {"notes": ["Another cut of this face gives 2.37 J/m²."]}, "run_times": {"this_property": ["The learned potential PET-OMat, first guess at the structure, which DFT may not use (11 atoms): 9 s on 4 vCPUs (AMD EPYC).", "The learned potential PET-OMat, screening and relaxations of candidate slabs, 3 runs (at most 112 atoms): from 30 s (1 face) to 2.7 min (15 faces) on 16 vCPUs, summing to 4.2 min.", "r²SCAN relaxation in a fixed cell (55 atoms, 24 k-points, cell with vacuum, 5 steps): 52 s on 16 vCPUs (AMD EPYC).", "r²SCAN single point (55 atoms, 54 k-points, cell with vacuum): 34 s on 16 vCPUs (AMD EPYC).", "r²SCAN single point, 6 runs: from 95 s (22 atoms, 792 k-points) to 5.5 min (44 atoms, 72 k-points, cell with vacuum) on 4 vCPUs, summing to 16 min.", "r²SCAN single point (22 atoms, 144 k-points, cell with vacuum): 39 s on 16 vCPUs (AMD EPYC).", "r²SCAN relaxation in a fixed cell (22 atoms, 64 k-points, cell with vacuum, 6 steps): 5 s on one H100 GPU.", "r²SCAN relaxation in a fixed cell, 2 runs (cell with vacuum): 55 s (44 atoms, 32 k-points, 6 steps) and 73 s (33 atoms, 64 k-points, 7 steps) on 16 vCPUs (AMD EPYC).", "Together these used 3.3 vCPU-hours and 5 s of an H100.", "These runs were for 4 cuts of its faces together."]}}